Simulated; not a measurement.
{"formula": "CaMg2Sb2", "space_group": "P-3m1", "property": "large polarons", "method": {"name": "r²SCAN+rVV10, by Fröhlich's model and Feynman's solution of it, from the band masses, the Born charges and the vibrations at Γ, with the response to a field in r²SCAN", "program": "dft", "known_error": "In our tests on six simple semiconductors and halides, the electrons' coupling lay within 20% of the value that follows from measurements in five (listed by Devreese, arXiv:cond-mat/0004497) and was half of it in CuCl (whose measured phonon we took from memory), and holes, edges of d or f bands and compounds of Pb, Bi or Po weren't tested."}, "notes": ["Spin–orbit coupling is left out. Where the edge is made of the p, d or f levels of Sb, it can change a mass severalfold, and the other values change with the mass.", "Masses are in electron masses, at the polar phonons' energy from each band edge, and α is the Fröhlich coupling. The model leaves out short-range forces, which can trap a carrier whatever its α.", "The remaining notes are on the crystal's structure and ground state.", "Without spin–orbit coupling, a narrow gap in r²SCAN+rVV10 of a compound of Sb, Te, Hg or Tl can be too wide as well as too narrow.", "With spin–orbit coupling a gap in r²SCAN+rVV10 is usually too narrow, so it needn't be nearer the real one than the gap without."], "caution": "Some of these results are doubtful; see the notes after them.", "structure": {"cell": {"a": 4.648, "c": 7.523}, "sites": [["Ca", "1a", 0, 0, 0], ["Mg", "2d", "1/3", "2/3", 0.3687], ["Sb", "2d", "1/3", "2/3", 0.7549]], "relaxed_in": "r²SCAN+rVV10", "starting_structure": "a measured one from the Crystallography Open Database"}, "values": {"electron_frohlich_coupling": 0.633, "electron_polaron_binding_meV": 18, "electron_polaron_mass_m_e": 0.36, "hole_frohlich_coupling": 0.552, "hole_polaron_binding_meV": 16, "hole_polaron_mass_m_e": 0.3, "mean_longitudinal_polar_phonon_meV": 28}, "ground_state": {"method": "r²SCAN+rVV10", "program": "dft", "energy_above_hull_meV_per_atom": 0, "magnetic_order": "none"}, "notes_on_the_results": {"notes": ["ε∞ is 8.90 and ε₀ is 14.6, and 1/ε∞ − 1/ε₀, as a mean over directions, is 0.0438. The longitudinal polar modes that screen most lie between 21 and 33 meV.", "Electrons, at M: the conductivity mass is 0.31, and α uses ⟨√m⟩² = 0.42. Summed over the polar modes, α is 0.63, and with a mean phonon of 28 meV the length √(ħ/2mω) is 17.9 Å. The polaron is bound by 18.0 meV, and its mass is 0.36. With the band's anisotropy, the coupling is taken to add to the polaron's mass as α = 0.86 would in a round band. By direction and band, the masses run from about 0.13 to 1.2 or more, so one mass stands for them only roughly.", "Holes, at Γ: the conductivity mass is 0.26, and α uses ⟨√m⟩² = 0.33. Summed over the polar modes, α is 0.55, and with a mean phonon of 28 meV the length √(ħ/2mω) is 20.1 Å. The polaron is bound by 15.8 meV, and its mass is 0.30. With the band's anisotropy, the coupling is taken to add to the polaron's mass as α = 0.74 would in a round band. By direction and band, the masses run from about 0.11 to 0.70 or more, so one mass stands for them only roughly.", "With so narrow a calculated gap, ε∞ and a light band's mass can be far off, and the polarons' values with them."]}, "run_times": {"this_property": ["r²SCAN+rVV10 finite-difference Γ-point phonons with their ground state (5 atoms, 144 k-points): 37 s on 16 vCPUs (AMD EPYC).", "r²SCAN DFPT permittivity and Born charges with their ground state (5 atoms, 144 k-points, 600-point k-mesh for the field's response in a reduced basis): 2.6 min on 4 vCPUs (AMD EPYC).", "r²SCAN+rVV10 single point with band energies, 2 runs (5 atoms, 75 k-points): 5 s (bands at 56 k-points) and 6 s (bands at 98 k-points) on 4 vCPUs (AMD EPYC).", "Together these used 21 vCPU-minutes."]}}